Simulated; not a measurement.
{"formula": "V5MoCr4", "space_group": "P4/mmm", "property": "magnetocrystalline anisotropy and orbital moments", "method": {"name": "r²SCAN with spin–orbit coupling, in the projected form, by second variation, summed by tetrahedra", "program": "dft", "known_error": "On 20 ferromagnetic metals in our tests, given their measured structures and orders, it had the measured easy direction for 16 and the anisotropy constant within a factor of two for 10, but another order can reverse its sign. r²SCAN has no unique form for spins that can tilt. On 60 random magnets with small cells, in the DFT code but with smearing, older PAW data and coarser k-meshes, the spin–orbit part in its multicollinear form, which we trust less, differed from the projected form's by a median of 21%, and had the other sign for 6. In the projected form, second variation came within 10% of self-consistent runs for 56 of the 58 of those that had both."}, "notes": ["In the calculated order, spins are opposed in all of the Cr1–V2 pairs at 2.55 Å and in all of the Cr2–V3 pairs at 2.56 Å. An element's sites are numbered as they come in the structure. The real crystal's pattern can be another.", "The anisotropy is for 0 K, and includes the dipolar energy. We haven't tested the orbital moments against measurements.", "The remaining notes are on the crystal's structure and ground state.", "r²SCAN puts the magnetic metals Cr, Fe and Co too low in energy beside many of their compounds, so one that has been made can seem unstable, most of all where that element is among its competing phases.", "r²SCAN can give a metal moments that are too large, or that the real one lacks, and can choose the wrong order."], "values": {"anisotropy_constant_MJ_per_m3": -0.098, "anisotropy_energy_meV_per_magnetic_atom": -0.0089, "easy_plane_at_right_angles_to": "c", "direction_is_clear_of_the_k_point_error": true, "orbital_moments_μB": {"spins along c": {"V1": -0.013, "V2": -0.015, "V3": -0.018, "Cr1": -0.009, "Cr2": -0.009}, "spins along a": {"V1": -0.013, "V2": -0.014, "V3": -0.018, "Cr1": -0.009, "Cr2": -0.009}}}, "structure": {"cell": {"a": 2.97, "c": 14.837}, "sites": [["V", "1a", 0, 0, 0], ["V", "2g", 0, 0, 0.196], ["V", "2g", 0, 0, 0.3944], ["Mo", "1d", 0.5, 0.5, 0.5], ["Cr", "2h", 0.5, 0.5, 0.0987], ["Cr", "2h", 0.5, 0.5, 0.296]], "relaxed_in": "r²SCAN", "starting_structure": "a calculated one from the Alexandria database"}, "ground_state": {"method": "r²SCAN", "program": "dft", "energy_above_hull_meV_per_atom": 43, "magnetic_order": "antiferromagnetic"}, "notes_on_the_results": {"notes": ["Spin–orbit coupling is added to the collinear state by second variation. In r²SCAN the spin moments within atomic spheres are V1 ±0.99, V2 ±1.05, V3 ±0.80, Cr1 ±1.71, Cr2 ±1.71 μB. The magnetic atoms are taken to be those of V1, V2, V3, Cr1 and Cr2.", "The spins lie in the plane at right angles to c. Along c they cost 0.0089 meV per magnetic atom more, so K = −0.098 MJ/m³, to within about 0.004 from the k-points and how they are summed.", "In meV per magnetic atom, the energy along a less that along c is made of −0.0060 from spin–orbit coupling in second variation with smearing, +0.0008 from removing the smearing and −0.0037 from the dipolar fields between the atoms (without a sample's shape). Half the change in each element's spin–orbit energy is V −0.0053, Mo −0.0012, Cr +0.0005. That splits what two elements cause together equally between them, and would add up to the first part if second order were exact.", "Orbital moments are means over a site's atoms, projected on orthogonalised (Löwdin) atomic orbitals, in second variation, and positive where parallel to the atom's spin.", "The dipolar part is summed over the spin density of the run without spin–orbit coupling. It leaves out each atom's field on itself, taking an atom to be all the points that lie nearest to it. With touching spheres as the atoms, it would be −0.0036 meV per magnetic atom, in place of −0.0037.", "In its projected form, r²SCAN sees the spin density only along the direction that is being tested, so a tilt of the spins away from that direction has no exchange field.", "The finest k-mesh has 1,296 points. The directions' energies are summed on it by tetrahedra, which have no smearing but converge more slowly with the k-mesh. The density, the spin and orbital moments and the elements' shares have a Gaussian smearing of 0.1 eV. The PAW data and the cutoff, of 528 eV, are the defaults of the DFT code."]}, "run_times": {"this_property": ["r²SCAN single point (20 atoms, 162 k-points, spin-polarised): 2.0 min on 8 vCPUs (Intel Xeon).", "NumPy and SciPy, dipolar sum over the spin density: 19 s on 8 vCPUs (Intel Xeon).", "r²SCAN single point with force-theorem magnetic anisotropy, continued from the converged state, 2 runs (20 atoms, 162 k-points, spin-polarised): 4.6 min and 14 min (1,296-point k-mesh for the non-self-consistent bands) on 8 vCPUs (Intel Xeon).", "Together these used 2.8 vCPU-hours."]}}